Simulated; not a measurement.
{"material": "amorphous Si₈₉Ca₁₁ oxide", "nominal_atomic_percent": {"Ca": 3.81, "O": 65.4, "Si": 30.8}, "how_its_cells_were_made": "The learned potential PET-MAD-S 1.6 cooled 6 melts of about 101 atoms (starting temperature 4100 to 4500 K) at 91 to 98 K/ps, with its pressure corrected to DFT's, to 45% of their starting temperature, and then to 300 K in a few ps. VASP, in r²SCAN+rVV10 without spin, then relaxed each glass's atoms and volume at 0 K. Springs kept the hot anions from pairing. So fast a quench leaves more disorder than a real glass has, and the composition may really crystallise or unmix.", "cell": "Number 4 of 6. One cell's values scatter about the glass's.", "atoms_in_the_cell": {"Ca": 3, "O": 65, "Si": 31}, "structure": {"method": "A learned potential's quench, last relaxed in r²SCAN+rVV10 by our DFT code.", "cubic_cell_side_angstrom": 11.159, "positions_angstrom": {"Ca": [[1.49, 6.01, 8.69], [6.62, 8.18, 9.32], [3.31, 2.9, 10.22]], "O": [[7.89, 10.58, 5.2], [0.01, 6.58, 1.29], [0.01, 3.46, 5.73], [10.79, 5.24, 3.69], [4.52, 1.65, 5.31], [5.95, 3.62, 10.78], [10.76, 8.99, 0.33], [6.35, 7.32, 0.11], [7.63, 0.83, 9.37], [8.62, 10.04, 10.69], [8.87, 6.56, 2.59], [1.49, 3.68, 2.03], [2.41, 2.9, 6.22], [1.63, 10.06, 4.81], [3.57, 0.42, 7.49], [0.78, 3.58, 8.23], [6.54, 0.08, 3.17], [6.04, 5.24, 1.77], [10.52, 5.74, 9.12], [2.59, 5.85, 2.86], [9.47, 2.96, 3.99], [2.88, 8.51, 6.51], [8.01, 5.24, 10.12], [3.36, 8.19, 3.95], [6.42, 7.46, 2.88], [3.59, 9.54, 10.92], [4.08, 0.92, 10.1], [10.86, 1.87, 1.99], [1.57, 1.38, 9.23], [10.45, 10.1, 6.11], [10.44, 9.34, 8.77], [8.53, 1.19, 7.04], [0.59, 3.04, 10.84], [7.94, 7.26, 5.06], [7.31, 0.81, 0.8], [9.94, 7.7, 6.67], [10.1, 4.32, 1.37], [4.22, 7.27, 1.58], [3.87, 3.93, 1.27], [1.98, 9.98, 8.92], [1.09, 0.44, 6.93], [6.03, 10.25, 10.45], [5.88, 5.05, 8.57], [1.58, 7.78, 10.56], [8.9, 7.64, 9.96], [4.76, 3.99, 6.37], [9.19, 5.13, 5.75], [6.09, 0.23, 6.91], [9.08, 0.45, 3.08], [8.36, 9.11, 3.15], [1.78, 8.28, 1.95], [10.01, 1.95, 9.11], [4.27, 10.28, 5.23], [7.67, 3.22, 8.62], [5.35, 8.78, 7.65], [0.04, 0.94, 4.5], [3.51, 3.63, 3.91], [8.24, 9.72, 7.54], [4.36, 6.4, 6.97], [5.92, 2.54, 2.09], [8.14, 6.41, 7.8], [3.31, 7.7, 8.89], [3.37, 4.51, 8.7], [1.55, 5.46, 6.6], [4.77, 0.2, 1.33]], "Si": [[5.8, 6.87, 1.49], [10.16, 1.58, 3.43], [10.19, 5.7, 2.25], [0.52, 10.98, 5.56], [2.64, 8.83, 9.84], [7.96, 10.61, 3.62], [0.35, 2.48, 9.3], [5.54, 3.85, 1.21], [2.12, 0.25, 8.16], [4.55, 10.86, 10.94], [6.86, 4.27, 9.55], [9.75, 9.0, 10.22], [4.52, 4.96, 7.66], [2.88, 4.29, 2.58], [0.72, 7.92, 0.79], [1.24, 3.93, 6.66], [9.79, 9.2, 7.27], [7.63, 11.02, 6.7], [3.02, 9.26, 5.09], [3.8, 3.08, 5.43], [10.13, 4.22, 4.8], [6.1, 0.93, 1.89], [4.08, 7.91, 7.43], [7.42, 11.08, 10.65], [8.78, 6.6, 6.29], [3.0, 7.41, 2.6], [4.62, 0.33, 6.25], [7.91, 7.58, 3.45], [8.5, 1.86, 8.52], [9.03, 6.16, 9.22], [0.15, 3.24, 1.25]]}}, "density": {"method": "The volume that VASP's r²SCAN+rVV10 gave after the learned potential's quench.", "known_error": "It was 4% from the measured density (root mean square) in 45 oxide glasses and dense films.", "g_per_cm3": 2.43}, "thermal_conductivity": {"method": "Calculated by the harmonic theory of Allen and Feldman, in r²SCAN+rVV10 without spin, by our plane-wave PAW DFT code. That relaxed the cell's atoms again at its volume, to 0.003 eV/Å, and found its force constants by perturbation theory, at 500 eV and Γ. They were interpolated to 4×4×4 wavevectors, with the long-ranged forces of the Born charges. A mode's diffusivity sums its couplings to the others by the heat flux, and we gave that sum's delta function a Gaussian's standard deviation of 1.5 meV, which is four spacings of the lower half of the modes. The modes have Bose–Einstein statistics, and the structure is frozen at every temperature. Anharmonicity, the long free paths of sound waves, any electrons' heat and a film's interfaces are left out.", "known_error": "It usually reads low, and it failed its check on films. For about 55 bulk oxide glasses at room temperature, it gave a median 0.8 of the measured value, and 0.65 to 1.1 for eight in ten. About a quarter of those were measured as diffusivities, which we multiplied by our own heat capacities. For 19 oxide and nitride films the median was 0.8 too, but that range was 0.5 to 1.6, and it predicted the changes between one laboratory's films no better than assuming none. In–Zn and In–Ga–Zn oxides read 0.45 to 0.75, and no oxide of Hf or Zr could be checked. Other temperatures are nearly unchecked, and the cold values can be much lower still, as Si₃N₄'s was at 100 K.", "at_300_k_w_per_m_k": 1.04, "along_x_y_and_z_at_300_k_w_per_m_k": [0.982, 1.13, 1.02], "by_temperature_w_per_m_k": {"100 K": 0.526, "150 K": 0.728, "200 K": 0.867, "250 K": 0.968, "300 K": 1.04, "400 K": 1.15, "500 K": 1.21, "600 K": 1.26}}, "dielectric_response": {"method": "Perturbation theory in r²SCAN+rVV10 by our DFT code, on a shifted 2×2×2 mesh, with the ions' part from the harmonic modes at Γ. One soft mode can dominate that part in a cell.", "known_error": "These weren't themselves checked against measurements. In 356 oxide cells both constants were a median 2% above those of a method in VASP, whose static constant erred by about 25% against measured oxides. That one was 1.6 to 1.8 times too high for five of nine films with much La or Zr, and only 0.4 to 0.6 of the four highest measured constants, those of Nb₂O₅, SrTa₂O₆, LaLuO₃ and a bismuth borate.", "electronic_dielectric_constant": 2.3, "static_dielectric_constant": 4.94, "mean_born_charges_e": {"Ca": 2.31, "O": -1.66, "Si": 3.26}}, "run_times": ["r²SCAN+rVV10 relaxation, perturbation theory with a field and Allen–Feldman sums in our DFT code (99 atoms): 408 s on 16 vCPUs (AMD EPYC)."]}